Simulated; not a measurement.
{"film": "amorphous InGaZnO₄", "defect": "one H in an oxygen vacancy", "method": "Plane-wave PAW DFT in VASP 6.6.1, with the potentials In_d, Ga_d_GW, Zn, O and H, at 450 eV, in a periodic amorphous cell of about 72 metal atoms, made self-consistent at the one k-point (¼, ¼, ¼). Each run begins with a rough one in PBEsol, which in a charged cell gives a BRMIX warning, as it starts from neutral atoms. Every run is a single point at a structure that r²SCAN relaxed in our DFT code, in a cell that a learned potential had quenched. A defect's structure is a minimum from a search about one site. It needn't be the lowest there, nor its charge the stable one. The cell has one defect for about 100 O, and a uniform background cancels any charge. Its O are matched to the perfect film's by the least movement, which also names any vacant site, and a distance from the defect is from the nearest of that site and its H. r²SCAN and LAK are meta-GGAs, and HSE06 is a screened hybrid. A shift is a core electron's binding energy, as XPS sees it, less its element's mean in the perfect cell. An initial-state shift has no hole, and is that of the depth of r²SCAN's 1s level, for the metals too. A shift with the hole comes from the cost in total energy of taking an electron from one atom's O 1s, In 3d, Ga 2p or Zn 2p shell and out of the cell, while the valence electrons relax, without spin, and the atoms and the other core electrons are held. That cost less the 1s level's depth is set against its mean over eight O, or two atoms of that metal, drawn at random from the perfect cell, and the difference is added to the initial-state shift. A defect's cell is aligned with the perfect one on the levels of the half of the atoms that lie furthest from the defect. The atoms described are any hydroxyl's O, the nearest metal to any H on metal and, where electrons are trapped, the nearby metal or pair of metals whose spheres gain most s electrons in r²SCAN. Beside an H, those must also match the metals that hold the electrons in our DFT code. If that leaves no O or no metal, the most changed one is added, which is that within 4 Å whose 1s level the defect moves most, up or down. In, Ga and Zn count as bonded to O within 2.65, 2.35 and 2.5 Å, and to H within 2.45, 2.2 and 2.25, and H to O within 1.3.", "film's_making": "The film is modelled by 8 cubic, periodic and stoichiometric cells of 168 atoms, with no surface and no hydrogen of their own. A learned potential cooled each from a melt, at 10 K/ps from 1,900 to 700 K, at no pressure. r²SCAN relaxed the cells to zero pressure, though a cube keeps a shear stress of about 1 GPa, and aged them: it put a vacancy (neutral, and +2) or a proton at each O, or a hydride beside each metal atom, relaxed, undid that and relaxed again, and kept any form that was over 0.04 eV lower with no O–O or metal–metal bond. A wider search can still find lower ones. A sputtered or ALD film isn't made so, and its structure may differ.", "known_errors": "An initial-state shift can have the wrong sign beside a defect: in our first 450 or so defects, r²SCAN's hole added 0.4 to 1.0 eV at a hydroxyl, and took 0.3 to 1.0 eV from a metal with trapped electrons, 0.2 ± 0.1 from a hydride's metal and 0.1 ± 0.2 from an O beside a vacancy. Beside a charged defect that was alone, with no free carriers, the shifts would be roughly 0.2 eV higher for each positive charge and lower for each negative one, which can be 100% of them, and that isn't added. The few drawn atoms leave the zero of the shifts with a hole unsure by about 0.04 eV, or 8% of a shift of 0.5 eV. In five defects' cells, a cutoff of 600 eV or four k-points moved r²SCAN's shifts by at most 0.01 eV, or 2% of their mean size. Between gases, such shifts were within about 5% of those of PySCF with all electrons, though each metal had only two or three gases. No larger cell was tried, and no second code has repeated a film.", "lab_check": "Against hydroxyls' measured O 1s shifts in eight crystalline hydroxides and oxyhydroxides, r²SCAN's were 14% (0.16 eV) off on average, mostly too small, which passes our bar of 25%. LAK's and HSE06's were 12% off. In amorphous InGaZnO₄, ZnGa₂O₄ and ZnAl₂O₄, seven separations of O 1s from a metal's line, less the same in that metal's own oxide, were 92% (0.23 eV) off in r²SCAN, which misses that bar, though the sources themselves scatter by 0.1 to 0.3 eV. The shifts of metal–metal bonds in GaSe and InSe had the right sign and were 33% too small, but are too few for a test. No shift at a vacancy or a hydride was checked.", "series": "XPS shifts: single H atoms in oxygen vacancies in amorphous InGaZnO₄", "cell": {"name": "cell 4, site 92", "atoms_with_no_defect": "In24 Ga24 Zn24 O96", "side_Å": 12.96, "film's_density_g/cm³": 5.84}, "charge": "−1", "hydrogen_is": "H on metal", "metals_about_the_vacant_site_in_the_perfect_film": "In3Zn", "atoms_within_4_Å_of_the_defect_or_described_below,_by_their_numbers_in_this_cell,_xyz_in_Å": "the vacant site: 0.19 0.36 0.48; H 167: 0.00 0.00 0.00; Zn 64: -1.04 0.93 1.42; In 23: -0.96 -0.16 -1.46; In 16: 1.57 1.46 1.35; In 10: 0.46 -1.83 1.59; O 144: 1.97 -1.58 0.22; O 166: -2.40 1.00 -0.08; O 152: -1.30 -0.84 2.41; O 146: -1.29 -2.49 0.33; O 153: 0.20 -1.75 -2.35; Ga 35: 1.51 -2.50 -1.33; O 104: -0.64 1.19 -2.91; O 87: 2.29 2.85 -0.01; O 130: 2.57 0.83 -2.05; O 125: 1.59 -1.07 3.27; O 114: -1.94 1.96 2.79; O 164: -2.57 -1.30 -2.20; Ga 40: -2.67 -1.96 1.68; O 148: 3.62 1.01 1.97; Ga 34: -2.52 -2.70 -1.04", "about_this_form": ["A wider search in r²SCAN has since found a lower form at this site and charge.", "Its H is bonded as at charge +1, and metals nearby trap the two further electrons. Except in Ga-rich films with no In, such forms nearly always lie over their site's form at +1 in HSE06, even with the Fermi level at the conduction edge."], "atoms": [{"line": "O 1s of atom 130", "is": "the most changed O within 4 Å", "neighbours_(and_how_many_O_each_metal_has)": "Ga at 1.86 Å (5 O), In at 2.09 Å (5 O), In at 2.12 Å (5 O)", "from_the_defect_Å": 3.39, "in_the_perfect_film": "Ga at 1.91 Å (5 O), In at 2.16 Å (5 O), In at 2.17 Å (5 O), In at 2.22 Å (6 O)", "moved_from_there_Å": 0.16, "initial-state_shift_in_r²SCAN_eV": -0.31, "of_which_the_change_from_the_perfect_film_eV": -0.56, "shift_with_the_hole_eV": {"r²SCAN": -0.4, "LAK": -0.4, "HSE06": -0.4}}, {"line": "In 3d of atom 23", "is": "the nearest metal to an H on metal", "neighbours": "O at 2.01, 2.11, 2.16 and 2.30 Å; H at 1.75 Å; nearest metal Ga at 3.01 Å", "from_the_defect_Å": 1.75, "in_the_perfect_film": "O at 2.04, 2.14, 2.15, 2.18, 2.22 and 2.45 Å; nearest metal Ga at 2.95 Å", "moved_from_there_Å": 0.18, "initial-state_shift_in_r²SCAN_eV": -0.01, "of_which_the_change_from_the_perfect_film_eV": 0.02, "shift_with_the_hole_eV": {"r²SCAN": -0.3, "LAK": -0.29, "HSE06": -0.32}}, {"line": "In 3d of atom 16", "is": "a metal with a share of the trapped electrons", "neighbours": "O at 2.07 and 2.19 Å; nearest metal Zn at 2.67 Å", "from_the_defect_Å": 1.97, "in_the_perfect_film": "O at 2.06, 2.09, 2.16, 2.17 and 2.25 Å; nearest metal Zn at 3.03 Å", "moved_from_there_Å": 1.51, "s_electrons_gained_in_r²SCAN": 0.3, "initial-state_shift_in_r²SCAN_eV": 0.46, "of_which_the_change_from_the_perfect_film_eV": 0.19, "shift_with_the_hole_eV": {"r²SCAN": -0.12, "LAK": -0.1, "HSE06": -0.12}}], "other_atoms_within_4_Å": {"columns": "the atom (and its neighbours), its distance from the defect in Å, its initial-state shift in r²SCAN, and the change in that from the perfect film, in eV", "rows": ["Zn 64 (3 O and 1 H, was 4 O) 1.65 0.47 0.43", "In 10 (5 O, was 6 O) 2.47 -0.01 0.11", "O 144 (InGaZn, was In2GaZn) 2.54 -0.14 -0.43", "O 166 (In2Zn2) 2.60 0.22 -0.14", "O 152 (In2GaZn) 2.72 -0.09 0.24", "O 146 (InGa2, was In2Ga2) 2.82 -0.09 -0.23", "O 153 (In2Ga) 2.93 -0.32 -0.16", "Ga 35 (4 O) 3.20 -0.35 -0.25", "O 104 (In3) 3.21 -0.38 0.04", "O 87 (In3) 3.29 -0.72 0.00", "O 125 (In3) 3.43 -0.45 -0.03", "O 114 (InZn3) 3.53 -0.25 -0.14", "O 164 (InGa2) 3.62 0.30 0.20", "Ga 40 (5 O) 3.71 -0.05 -0.07", "O 148 (In2Zn2) 3.80 0.56 -0.03", "Ga 34 (4 O) 3.84 0.17 0.01"]}, "initial-state_shifts_in_r²SCAN_of_the_cell's_95_O": {"mean_change_from_the_perfect_film_of_the_12_within_4_Å_eV": -0.1, "greatest_eV": {"here": 1.12, "at_the_same_sites_in_the_perfect_film": 1.13}, "number_over_+0.8_eV": {"here": 1, "at_the_same_sites_in_the_perfect_film": 1}}, "rough_addition_to_the_shifts_beside_the_defect_if_it_were_alone,_with_no_background_or_free_carriers,_as_a_point_charge_in_the_film's_calculated_static_permittivity_eV": -0.2, "mean_seconds_for_one_hole_on_16_vCPUs,_with_the_last_two_starting_from_r²SCAN's_orbitals": {"the start in PBEsol": 267, "r²SCAN": 469, "LAK": 597, "HSE06": 2790}, "run_times": ["r²SCAN ground state, with core levels and field gradients, in VASP, 2 runs (168 atoms): 739 to 1,881 s each on 16 vCPUs (AMD EPYC, Intel Xeon).", "single points with a core hole in r²SCAN, then LAK, then HSE06, in VASP, 3 runs (168 atoms): 3,037 to 4,770 s each on 16 vCPUs (AMD EPYC).", "LAK ground state, with core levels and field gradients, in VASP (168 atoms): 979 s on 16 vCPUs (AMD EPYC).", "HSE06 ground state, with core levels and field gradients, in VASP (168 atoms): 6,192 s on 16 vCPUs (Intel Xeon)."]}